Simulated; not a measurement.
{"formula": "SrIrIn2Ga2", "space_group": "Pmma", "property": "plasma frequency and Fermi velocity", "method": {"name": "r²SCAN", "program": "The DFT code and BoltzTraP2 26.3.1", "known_error": "In our tests on 28 metals, its plasma frequencies missed the measured ones by 13% in the median and were mostly too high, most of all in the magnets Fe and FeSn, at 1.7 and 2.6 times the measured."}, "notes": ["BoltzTraP2 interpolated the bands from 150 irreducible k-points. The sums over the Fermi surface are at 300 K, without spin–orbit coupling. The plasma frequency is Drude's, unscreened. All electrons are taken to have one mean free path λ, which isn't calculated. Correlations that make electrons heavier are left out."], "values": {"plasma_frequency_eV": 3.34, "rms_fermi_velocity_1e5_m_per_s": 6.39, "resistivity_times_mean_free_path_1e-16_ohm_m2": 30.2, "lowest_plasma_frequency_eV": 2.76, "highest_plasma_frequency_eV": 4.14, "resistivity_times_mean_free_path_along_best_axis_1e-16_ohm_m2": 20.0, "resistivity_times_mean_free_path_along_worst_axis_1e-16_ohm_m2": 46.1}, "structure": {"cell": {"a": 8.357, "b": 4.229, "c": 7.359}, "sites": [["Sr", "2e", 0.25, 0, 0.3843], ["Ir", "2e", 0.25, 0, 0.8411], ["In", "4j", 0.0599, 0.5, 0.703], ["Ga", "2a", 0, 0, 0], ["Ga", "2f", 0.25, 0.5, 0.0594]], "relaxed_in": "r²SCAN", "starting_structure": "a calculated one from the Open Quantum Materials Database"}, "ground_state": {"method": "r²SCAN", "program": "dft", "energy_above_hull_meV_per_atom": 8, "magnetic_order": "none"}, "notes_on_the_results": {"notes": ["The plasma frequency is 4.14 eV along b, 2.97 along c and 2.76 along a, with a root mean square of 3.34. On their own k-mesh, these sums have 0.23 states per eV and atom at the Fermi level.", "The resistivity times λ is 20.0 × 10⁻¹⁶ Ω m² along b, 36.2 along c and 46.1 along a, with a harmonic mean of 30.2."]}, "run_times": {"this_property": ["r²SCAN single point with band energies, 3 runs (12 atoms, 168 k-points): from 11 s (bands at 69 k-points) to 24 s (bands at 320 k-points) on 16 vCPUs (AMD EPYC), summing to 52 s.", "BoltzTraP2, band interpolation and Boltzmann transport, 2 runs (12 atoms): 4 s (4 bands, 69 irreducible k-points) and 5 s (5 bands, 150 irreducible k-points) on 4 vCPUs (AMD EPYC).", "Together these used 14 vCPU-minutes."]}}